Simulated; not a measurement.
{"formula": "Bi3SbS6", "space_group": "P2_1/m", "property": "effective masses", "method": {"name": "r²SCAN+rVV10 without spin–orbit coupling or phonons, as the bare bands' conductivity masses, averaged over each edge's carriers at 300 K", "program": "The DFT code and BoltzTraP2 26.3.1", "known_error": "Without spin–orbit coupling, masses in compounds of Tl, Pb, Bi, Po or At can be far off, and in our tests on two lead chalcogenides were about four times the measured ones or more."}, "notes": ["The layers lie in the bc plane.", "By the lengths of its bonds it only just counts as layered, so the mass within its layers needn't be that of separate sheets.", "A carrier's mass is the harmonic mean over directions.", "The distance to the next band is the least at one k-point, among the states within 0.1 eV of the edge.", "Spin–orbit coupling on its heavy atoms can change the masses markedly.", "Coordinates of k are in the reciprocal axes of the conventional cell.", "The remaining notes are on the crystal's structure and ground state.", "Without spin–orbit coupling, the gap in r²SCAN+rVV10 of a compound of Pb, Bi or Po can be far wider than the real one, as it is in PbTe and Bi₂Te₃.", "With spin–orbit coupling a gap in r²SCAN+rVV10 is usually too narrow, so it needn't be nearer the real one than the gap without."], "values": {"electron_mass_mₑ": 0.32, "electron_masses_by_direction_mₑ": {"along b": 0.15, "at 11° from [101]": 0.58, "at 11° from [10−1]": 1.1}, "electron_mass_within_layers_mₑ": 0.26, "electron_density_of_states_mass_mₑ": 0.59, "effective_density_of_conduction_states_at_300_K_per_cm3": 1.1e+19, "conduction_bottom_at": "near k = (0.21, 0, −0.06)", "distance_to_the_next_conduction_band_eV": 0.26, "hole_mass_mₑ": 1.5, "hole_masses_by_direction_mₑ": {"along b": 0.78, "along a": 1.8, "normal to the ab plane": 6.7}, "hole_mass_within_layers_mₑ": 1.4, "hole_density_of_states_mass_mₑ": 2.9, "effective_density_of_valence_states_at_300_K_per_cm3": 1.2e+20, "valence_top_at": "near k = (0.46, 0.18, −0.42)", "distance_to_the_next_valence_band_eV": 0.03}, "structure": {"cell": {"a": 11.704, "b": 3.963, "c": 11.736, "beta": 107.53}, "sites": [["Bi", "2e", 0.0379, 0.25, 0.335], ["Bi", "2e", 0.4245, 0.25, 0.8485], ["Bi", "2e", 0.6555, 0.25, 0.571], ["Sb", "2e", 0.8138, 0.25, 0.0152], ["S", "2e", 0.0436, 0.25, 0.8898], ["S", "2e", 0.2293, 0.25, 0.2636], ["S", "2e", 0.3933, 0.25, 0.0678], ["S", "2e", 0.4298, 0.25, 0.6042], ["S", "2e", 0.7494, 0.25, 0.2005], ["S", "2e", 0.8746, 0.25, 0.5114]], "relaxed_in": "r²SCAN+rVV10", "starting_structure": "a calculated one from the Alexandria database"}, "ground_state": {"method": "r²SCAN+rVV10", "program": "dft", "energy_above_hull_meV_per_atom": 32, "magnetic_order": "none"}, "run_times": {"this_property": ["r²SCAN+rVV10 single point with band energies, 6 runs (20 atoms, 18 k-points): from 10 s (bands at 35 k-points) to 64 s (bands at 320 k-points) on 16 vCPUs (AMD EPYC), summing to 3.8 min.", "r²SCAN+rVV10 single point with band energies (20 atoms, 18 k-points, bands at 1 k-point): 10 s on 4 vCPUs (AMD EPYC).", "BoltzTraP2, band interpolation and Boltzmann transport (20 atoms, 7 bands, 712 irreducible k-points): 22 s on 4 vCPUs (AMD EPYC).", "Together these used 62 vCPU-minutes."]}}